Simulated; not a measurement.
{"formula": "KNaCe2S4", "space_group": "Imma", "property": "relaxed structure and formation energy", "method": {"name": "r²SCAN+rVV10", "program": "dft", "known_error": "On compounds with a large volume per atom in our tests, it missed measured formation enthalpies by 0.06 eV per atom and volumes by 1.7% on average. Its competing phases and elements may have used any of our builds. Put on one zero, their energies agreed within 0.13 meV per atom in nine of ten, but about one magnetic run in fifty ended in another state."}, "notes": ["A learned potential took the relaxation's first steps, and DFT finished it. No distortion of lower symmetry was looked for, except any that an order of spins or orbitals brings, so the crystal may be unstable against one.", "The hull is built from a list of measured and predicted phases of these elements, in the same method. Most of those were relaxed by a learned potential and then loosely by DFT, which in a few left the potential's cell as it was.", "A label such as Ce1 counts that element's sites, in the structure's order.", "The formation energy is relative to bcc K, bcc Na, fcc Ce and orthorhombic S₈.", "Our list of phases has no other structure of this formula, so none was compared.", "r²SCAN leaves the 4f electron of trivalent Ce at the Fermi level, which can make an insulator a metal. A partly filled 4f shell has several states in r²SCAN, and a calculation can end in one that is up to 0.1 eV per atom above the lowest.", "Beside the open 4f shell of trivalent Ce, Eu or Yb, the gap in r²SCAN+rVV10 usually opens at the 4f levels, and was 4 to 8 times too narrow in our tests on five oxides.", "r²SCAN+rVV10 can choose the wrong magnetic order, or give one to a crystal that really has none.", "The moment on Ce is the spin alone, without the orbital moment, which opposes the spin and is usually larger."], "caution": "Some of these results are doubtful; see the notes after them.", "values": {"formation_energy_eV_per_atom": -2.091, "energy_above_hull_meV_per_atom": 19, "cohesive_energy_eV_per_atom": 4.97, "band_gap_eV": 0.43, "gap_is_direct": true, "least_direct_gap_eV": 0.43, "density_g_per_cm3": 3.71, "volume_Å3_per_atom": 26.34, "magnetic_order": "ferromagnetic", "kind_of_order_is_decided_in_this_method": false, "net_moment_μB_per_formula_unit": 2.0, "dimensions_of_bonding": 3, "is_polar": false, "nearest_neighbours_Å": {"Ce–S": 2.85, "Na–S": 3.06, "K–S": 3.1}, "neighbours": {"K": "6 S (2 at 3.10 and 4 at 3.11 Å) [KS₆ octahedron, angles 84 to 96°]", "Na": "6 S (4 at 3.06 and 2 at 3.09 Å) [NaS₆ octahedron, angles 85 to 95°]", "Ce1": "6 S (2 at 2.88 and 4 at 2.89 Å) [CeS₆ octahedron, angles 85 to 95°]", "Ce2": "6 S (4 at 2.85 and 2 at 2.86 Å) [CeS₆ octahedron, angles 86 to 94°]", "S1": "3 Ce (2 at 2.85 and 1 at 2.88 Å), 1 Na at 3.09 Å and 2 K at 3.11 Å", "S2": "3 Ce (1 at 2.86 and 2 at 2.89 Å), 2 Na at 3.06 Å and 1 K at 3.10 Å"}, "lowest_mixture_of_other_formulas": [{"formula": "KCeS2", "space_group": "R-3m", "share_of_atoms": 0.5, "formation_energy_eV_per_atom": -2.144, "structure_is_from": "the Materials Project"}, {"formula": "NaCeS2", "space_group": "R-3m", "share_of_atoms": 0.5, "formation_energy_eV_per_atom": -2.076, "structure_is_from": "the Materials Project"}], "energy_above_that_mixture_meV_per_atom": 19}, "structure": {"cell": {"a": 8.348, "b": 8.475, "c": 11.912}, "sites": [["K", "4c", 0.25, 0.25, 0.25], ["Na", "4a", 0, 0, 0], ["Ce", "4b", 0, 0, 0.5], ["Ce", "4d", 0.25, 0.25, 0.75], ["S", "8h", 0, 0.0217, 0.7413], ["S", "8i", 0.2354, 0.25, 0.5102]], "relaxed_in": "r²SCAN+rVV10", "before_relaxation": {"source": "a calculated one from the Alexandria database", "space_group": "Imma", "cell": {"a": 8.356, "b": 8.499, "c": 11.938}, "sites": [["K", "4c", 0.25, 0.25, 0.25], ["Na", "4a", 0, 0, 0], ["Ce", "4b", 0, 0, 0.5], ["Ce", "4d", 0.25, 0.25, 0.75], ["S", "8h", 0, 0.0251, 0.74], ["S", "8i", 0.2333, 0.25, 0.5118]]}}, "notes_on_the_results": {"notes": ["The lowest orders that were compared lie within 1 meV per magnetic atom of each other, so in this method the crystal would order only below about 10 K, if at all, unless other pairs of spins couple more strongly.", "Through its 6 S, Na shares edges with 2 Na and 6 Ce, and corners with 6 Ce. Through its 6 S, Ce1 shares edges with 2 Na and 6 Ce, and corners with 6 Na. Through its 6 S, Ce2 shares edges with 4 Na and 6 Ce. That count leaves out K.", "The magnetic order is undecided, since the lowest states are too close to rank with confidence.", "The gap depends on the order: in r²SCAN+rVV10 and on the same k-points, another state, with opposed spins and no net moment, has a gap that is 0.08 eV wider.", "The band gap is direct, at Γ. Both edges of the gap belong to the majority spin."]}, "run_times": {"relaxation_and_ground_state": ["The learned potential PET-MAD, first guess at the structure, which DFT may not use (16 atoms): 9 s on 4 vCPUs (Intel Xeon).", "r²SCAN+rVV10 single point, 3 runs (16 atoms, 3×3×3 k-mesh, spin-polarised): from 2.0 min (light settings) to 2.9 min on 4 vCPUs (Intel Xeon), summing to 7.1 min.", "r²SCAN+rVV10 single point, 12 runs (spin-polarised): from 19 s (16 atoms, 48 k-points, light settings) to 2.7 min (32 atoms, 24 k-points, light settings) on 16 vCPUs, summing to 15 min.", "r²SCAN+rVV10 relaxation (16 atoms, 48 k-points, spin-polarised, 5 steps): 3.6 min on 16 vCPUs (Intel Xeon).", "r²SCAN+rVV10 single point (16 atoms, 3×3×3 k-mesh, light settings): 15 s on 4 vCPUs (Intel Xeon).", "r²SCAN+rVV10 single point, 3 runs (spin-polarised): from 26 s (16 atoms, 3×3×3 k-mesh, light settings) to 1.9 min (32 atoms, 64 k-points) on 16 vCPUs (Intel Xeon), summing to 3.3 min.", "r²SCAN+rVV10 single point with band energies, 2 runs (16 atoms, 128 k-points, spin-polarised): 65 s (bands at 76 k-points) and 2.2 min (bands at 8 k-points) on 16 vCPUs.", "Together these used 7.2 vCPU-hours."]}}